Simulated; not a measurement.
{"series": "infrared bands: dissociative adsorption, as the face changes (reaction: Si₂H₆(g) → Si₂H₅* + H*; crystal: Si; cover of the other sites: H; site's atoms: Si and Ge)", "what_changes": "the face", "about": "These values are gathered from the members' own records, and the series may have further members that aren't given here. A pair of members is compared in the methods that have both. The methods disagree on it if two put it in opposite orders, each by more than any stated margin, and it's otherwise too close to tell if one is within that margin. Signs are counted likewise. A percentage is null where the mean size is within the margin. Agreement between methods doesn't show that they're right.", "quantities": [{"quantity": "the harmonic wavenumber of the mean M–H stretch of MH₃, after the step, in cm⁻¹", "methods_and_checks": ["Plane-wave PAW DFT on slabs in VASP 6.6.1, with each method's force constants at its own minimum, for the atoms around the named group alone. In the quantity's name, M stands for an added group's central atom, A for one of the face's own atoms other than C, N, O or a chalcogen, and Hal for a halogen. A mean is over r²SCAN+rVV10's modes of that motion, by our code's assignment, whatever their phase or intensity, so neither it nor a highest mode need be where a member's band peaks. The other methods' modes are matched to those. Anharmonicity, which these values lack, lowers a stretch of H by about 4%, or more if it's hydrogen-bonded. Against 31 measured bands of groups on semiconductors, r²SCAN+rVV10's wavenumbers (with anharmonicity for stretches of H, and otherwise harmonic) are a median 0.6% off, or 12 cm⁻¹, with 12 too high. 30 are within 6%, and the worst is 7% off. Of 23 differences of 20 cm⁻¹ or more between like bands, 23 have the right sign, and their median error is 30%. That passed our marks, which were a median of 2.5%, nine in ten within 6%, four signs in five, and differences to 50%."], "members": [{"member": "(001)-2×1, at the two atoms of one dimer (bare Si and bare Ge)", "note": "Here it's the mean Si–H stretch of SiH₃ on Si.", "r²SCAN+rVV10": 2210.0, "rev-vdW-DF2": 2141.0, "PBEsol": 2137.0}, {"member": "(110), at two bonded surface atoms (bare Si and bare Ge)", "note": "Here it's the mean Si–H stretch of SiH₃ on Si.", "r²SCAN+rVV10": 2212.0, "rev-vdW-DF2": 2142.0, "PBEsol": 2141.0}], "agreement": {"margin": 10.0, "all methods": {"on_each_member's_sign": {"agree": 2, "disagree": 0}, "on_each_pair's_order": {"agree": 0, "disagree": 0, "too_close_to_tell": 1}}, "rev-vdW-DF2 against r²SCAN+rVV10": {"on_each_member's_sign": {"agree": 2, "disagree": 0}, "on_each_pair's_order": {"agree": 0, "disagree": 0, "too_close_to_tell": 1}, "mean_difference": -69.5, "mean_absolute_difference_as_percent_of_the_mean_size": 3.1, "mean_absolute_difference_in_changes_between_members_as_percent_of_their_mean_size": null}, "PBEsol against r²SCAN+rVV10": {"on_each_member's_sign": {"agree": 2, "disagree": 0}, "on_each_pair's_order": {"agree": 0, "disagree": 0, "too_close_to_tell": 1}, "mean_difference": -72.0, "mean_absolute_difference_as_percent_of_the_mean_size": 3.3, "mean_absolute_difference_in_changes_between_members_as_percent_of_their_mean_size": null}}}, {"quantity": "the harmonic wavenumber of the mean M–H stretch of MH₂, after the step, in cm⁻¹", "methods_and_checks": ["Plane-wave PAW DFT on slabs in VASP 6.6.1, with each method's force constants at its own minimum, for the atoms around the named group alone. In the quantity's name, M stands for an added group's central atom, A for one of the face's own atoms other than C, N, O or a chalcogen, and Hal for a halogen. A mean is over r²SCAN+rVV10's modes of that motion, by our code's assignment, whatever their phase or intensity, so neither it nor a highest mode need be where a member's band peaks. The other methods' modes are matched to those. Anharmonicity, which these values lack, lowers a stretch of H by about 4%, or more if it's hydrogen-bonded. Against 31 measured bands of groups on semiconductors, r²SCAN+rVV10's wavenumbers (with anharmonicity for stretches of H, and otherwise harmonic) are a median 0.6% off, or 12 cm⁻¹, with 12 too high. 30 are within 6%, and the worst is 7% off. Of 23 differences of 20 cm⁻¹ or more between like bands, 23 have the right sign, and their median error is 30%. That passed our marks, which were a median of 2.5%, nine in ten within 6%, four signs in five, and differences to 50%."], "members": [{"member": "(001)-2×1, at the two atoms of one dimer (bare Si and bare Ge)", "note": "Here it's the mean Si–H stretch of SiH₂ on Ge and Si.", "r²SCAN+rVV10": 2184.0, "rev-vdW-DF2": 2114.0, "PBEsol": 2123.0}, {"member": "(110), at two bonded surface atoms (bare Si and bare Ge)", "note": "Here it's the mean Si–H stretch of SiH₂ on Ge and Si.", "r²SCAN+rVV10": 2173.0, "rev-vdW-DF2": 2100.0, "PBEsol": 2104.0}], "agreement": {"margin": 10.0, "all methods": {"on_each_member's_sign": {"agree": 2, "disagree": 0}, "on_each_pair's_order": {"agree": 1, "disagree": 0}}, "rev-vdW-DF2 against r²SCAN+rVV10": {"on_each_member's_sign": {"agree": 2, "disagree": 0}, "on_each_pair's_order": {"agree": 1, "disagree": 0}, "mean_difference": -71.5, "mean_absolute_difference_as_percent_of_the_mean_size": 3.3, "mean_absolute_difference_in_changes_between_members_as_percent_of_their_mean_size": 27.3}, "PBEsol against r²SCAN+rVV10": {"on_each_member's_sign": {"agree": 2, "disagree": 0}, "on_each_pair's_order": {"agree": 1, "disagree": 0}, "mean_difference": -65.0, "mean_absolute_difference_as_percent_of_the_mean_size": 3.0, "mean_absolute_difference_in_changes_between_members_as_percent_of_their_mean_size": 72.7}}}, {"quantity": "the harmonic wavenumber of the mean umbrella of MH₃, after the step, in cm⁻¹", "methods_and_checks": ["Plane-wave PAW DFT on slabs in VASP 6.6.1, with each method's force constants at its own minimum, for the atoms around the named group alone. In the quantity's name, M stands for an added group's central atom, A for one of the face's own atoms other than C, N, O or a chalcogen, and Hal for a halogen. A mean is over r²SCAN+rVV10's modes of that motion, by our code's assignment, whatever their phase or intensity, so neither it nor a highest mode need be where a member's band peaks. The other methods' modes are matched to those. Anharmonicity, which these values lack, lowers a stretch of H by about 4%, or more if it's hydrogen-bonded. Against 31 measured bands of groups on semiconductors, r²SCAN+rVV10's wavenumbers (with anharmonicity for stretches of H, and otherwise harmonic) are a median 0.6% off, or 12 cm⁻¹, with 12 too high. 30 are within 6%, and the worst is 7% off. Of 23 differences of 20 cm⁻¹ or more between like bands, 23 have the right sign, and their median error is 30%. That passed our marks, which were a median of 2.5%, nine in ten within 6%, four signs in five, and differences to 50%."], "members": [{"member": "(001)-2×1, at the two atoms of one dimer (bare Si and bare Ge)", "note": "Here it's the mean umbrella of SiH₃ on Si.", "r²SCAN+rVV10": 865.0, "rev-vdW-DF2": 838.0, "PBEsol": 812.0}, {"member": "(110), at two bonded surface atoms (bare Si and bare Ge)", "note": "Here it's the mean umbrella of SiH₃ on Si.", "r²SCAN+rVV10": 865.0, "rev-vdW-DF2": 837.0, "PBEsol": 811.0}], "agreement": {"margin": 10.0, "all methods": {"on_each_member's_sign": {"agree": 2, "disagree": 0}, "on_each_pair's_order": {"agree": 0, "disagree": 0, "too_close_to_tell": 1}}, "rev-vdW-DF2 against r²SCAN+rVV10": {"on_each_member's_sign": {"agree": 2, "disagree": 0}, "on_each_pair's_order": {"agree": 0, "disagree": 0, "too_close_to_tell": 1}, "mean_difference": -27.5, "mean_absolute_difference_as_percent_of_the_mean_size": 3.2, "mean_absolute_difference_in_changes_between_members_as_percent_of_their_mean_size": null}, "PBEsol against r²SCAN+rVV10": {"on_each_member's_sign": {"agree": 2, "disagree": 0}, "on_each_pair's_order": {"agree": 0, "disagree": 0, "too_close_to_tell": 1}, "mean_difference": -53.5, "mean_absolute_difference_as_percent_of_the_mean_size": 6.2, "mean_absolute_difference_in_changes_between_members_as_percent_of_their_mean_size": null}}}, {"quantity": "the harmonic wavenumber of the mean scissor of MH₂, after the step, in cm⁻¹", "methods_and_checks": ["Plane-wave PAW DFT on slabs in VASP 6.6.1, with each method's force constants at its own minimum, for the atoms around the named group alone. In the quantity's name, M stands for an added group's central atom, A for one of the face's own atoms other than C, N, O or a chalcogen, and Hal for a halogen. A mean is over r²SCAN+rVV10's modes of that motion, by our code's assignment, whatever their phase or intensity, so neither it nor a highest mode need be where a member's band peaks. The other methods' modes are matched to those. Anharmonicity, which these values lack, lowers a stretch of H by about 4%, or more if it's hydrogen-bonded. Against 31 measured bands of groups on semiconductors, r²SCAN+rVV10's wavenumbers (with anharmonicity for stretches of H, and otherwise harmonic) are a median 0.6% off, or 12 cm⁻¹, with 12 too high. 30 are within 6%, and the worst is 7% off. Of 23 differences of 20 cm⁻¹ or more between like bands, 23 have the right sign, and their median error is 30%. That passed our marks, which were a median of 2.5%, nine in ten within 6%, four signs in five, and differences to 50%."], "members": [{"member": "(001)-2×1, at the two atoms of one dimer (bare Si and bare Ge)", "note": "Here it's the mean scissor of SiH₂ on Ge and Si.", "r²SCAN+rVV10": 918.0, "rev-vdW-DF2": 887.0, "PBEsol": 868.0}, {"member": "(110), at two bonded surface atoms (bare Si and bare Ge)", "note": "Here it's the mean scissor of SiH₂ on Ge and Si.", "r²SCAN+rVV10": 911.0, "rev-vdW-DF2": 881.0, "PBEsol": 858.0}], "agreement": {"margin": 10.0, "all methods": {"on_each_member's_sign": {"agree": 2, "disagree": 0}, "on_each_pair's_order": {"agree": 0, "disagree": 0, "too_close_to_tell": 1}}, "rev-vdW-DF2 against r²SCAN+rVV10": {"on_each_member's_sign": {"agree": 2, "disagree": 0}, "on_each_pair's_order": {"agree": 0, "disagree": 0, "too_close_to_tell": 1}, "mean_difference": -30.5, "mean_absolute_difference_as_percent_of_the_mean_size": 3.3, "mean_absolute_difference_in_changes_between_members_as_percent_of_their_mean_size": null}, "PBEsol against r²SCAN+rVV10": {"on_each_member's_sign": {"agree": 2, "disagree": 0}, "on_each_pair's_order": {"agree": 0, "disagree": 0, "too_close_to_tell": 1}, "mean_difference": -51.5, "mean_absolute_difference_as_percent_of_the_mean_size": 5.6, "mean_absolute_difference_in_changes_between_members_as_percent_of_their_mean_size": null}}}, {"quantity": "the harmonic wavenumber of the highest heavy-atom stretch of MH₃, after the step, in cm⁻¹", "methods_and_checks": ["Plane-wave PAW DFT on slabs in VASP 6.6.1, with each method's force constants at its own minimum, for the atoms around the named group alone. In the quantity's name, M stands for an added group's central atom, A for one of the face's own atoms other than C, N, O or a chalcogen, and Hal for a halogen. A mean is over r²SCAN+rVV10's modes of that motion, by our code's assignment, whatever their phase or intensity, so neither it nor a highest mode need be where a member's band peaks. The other methods' modes are matched to those. Anharmonicity, which these values lack, lowers a stretch of H by about 4%, or more if it's hydrogen-bonded. Against 31 measured bands of groups on semiconductors, r²SCAN+rVV10's wavenumbers (with anharmonicity for stretches of H, and otherwise harmonic) are a median 0.6% off, or 12 cm⁻¹, with 12 too high. 30 are within 6%, and the worst is 7% off. Of 23 differences of 20 cm⁻¹ or more between like bands, 23 have the right sign, and their median error is 30%. That passed our marks, which were a median of 2.5%, nine in ten within 6%, four signs in five, and differences to 50%."], "members": [{"member": "(001)-2×1, at the two atoms of one dimer (bare Si and bare Ge)", "note": "Here it's the highest heavy-atom stretch of SiH₃ on Si.", "r²SCAN+rVV10": 441.0, "rev-vdW-DF2": 427.0, "PBEsol": 431.0}, {"member": "(110), at two bonded surface atoms (bare Si and bare Ge)", "note": "Here it's the highest heavy-atom stretch of SiH₃ on Si.", "r²SCAN+rVV10": 451.0, "rev-vdW-DF2": 434.0, "PBEsol": 437.0}], "agreement": {"margin": 10.0, "all methods": {"on_each_member's_sign": {"agree": 2, "disagree": 0}, "on_each_pair's_order": {"agree": 0, "disagree": 0, "too_close_to_tell": 1}}, "rev-vdW-DF2 against r²SCAN+rVV10": {"on_each_member's_sign": {"agree": 2, "disagree": 0}, "on_each_pair's_order": {"agree": 0, "disagree": 0, "too_close_to_tell": 1}, "mean_difference": -15.5, "mean_absolute_difference_as_percent_of_the_mean_size": 3.5, "mean_absolute_difference_in_changes_between_members_as_percent_of_their_mean_size": null}, "PBEsol against r²SCAN+rVV10": {"on_each_member's_sign": {"agree": 2, "disagree": 0}, "on_each_pair's_order": {"agree": 0, "disagree": 0, "too_close_to_tell": 1}, "mean_difference": -12.0, "mean_absolute_difference_as_percent_of_the_mean_size": 2.7, "mean_absolute_difference_in_changes_between_members_as_percent_of_their_mean_size": null}}}]}